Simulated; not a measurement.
{"formula": "AgInS2", "space_group": "Pna2_1", "property": "surface energy and band edges", "of": {"face": "(1 0 0)", "termination": "AgInS2, with AgInS2 at 1.15 Å and AgInS2 at 3.52 Å beneath it as cut"}, "method": {"name": "r²SCAN on a slab, with HSE06 for the band edges that are marked so", "program": "dft", "known_error": "In our tests on ten faces, ionisation energies were on average 0.4 eV off in HSE06 and 0.8 in r²SCAN, and up to 1.1 and 1.7 too low (MgO), and seven faces' affinities 0.3 and 0.4 eV off on average, and up to 0.9 and 1.2; the surface energy is untested."}, "notes": ["The band edges are the crystal's own, and leave out the face's states in the gap.", "The cut breaks 3.6 Ag–S (2.57 Å) and 3.6 In–S (2.48 Å) bonds per nm², for the two new faces together.", "The slab is bare and stoichiometric. A learned potential (PET-OMat) chose its cut and starting positions, from which r²SCAN relaxed it, with its middle held. A reconstruction may have been missed.", "The remaining notes are on the crystal's structure and ground state.", "r²SCAN puts Cu's and Ag's filled d levels too high, so such a compound's gap is typically 0.6 to 1.1 eV too narrow, and can close."], "structure": {"cell": {"a": 7.049, "b": 8.299, "c": 6.743}, "sites": [["Ag", "4a", 0.0883, 0.1239, 0], ["In", "4a", 0.077, 0.6258, -0.0043], ["S", "4a", 0.0718, 0.6217, 0.3641], ["S", "4a", 0.0892, 0.1286, 0.3787]], "relaxed_in": "r²SCAN", "starting_structure": "a measured one from the Crystallography Open Database", "slab": {"atoms": 48, "thickness_A": 21.1, "surface_cell": {"a": 6.74, "b": 8.3, "gamma": 90.0}}}, "values": {"surface_energy_J_per_m2": 0.44, "ionisation_energy_eV": 6.15, "electron_affinity_eV": 5.18, "ionisation_energy_hse06_eV": 6.62, "electron_affinity_hse06_eV": 5.01, "gap_at_face_eV": 0.76, "filled_surface_states_above_valence_top_eV": 0.21, "tensile_surface_stress_averaged_over_directions_N_per_m": 0.3, "outer_atoms_move_out_from_slab_middle_A": {"S": {"least": -0.02, "greatest": 0.35}, "In": -0.8, "Ag": -0.57}}, "ground_state": {"method": "r²SCAN", "program": "dft", "energy_above_hull_meV_per_atom": 0, "magnetic_order": "none"}, "run_times": {"this_property": ["The learned potential PET-OMat, first guess at the structure, which DFT may not use (16 atoms): 8 s on 4 vCPUs (Intel Xeon).", "The learned potential PET-OMat, screening and relaxations of candidate slabs, 3 runs (at most 128 atoms): from 59 s (1 face) to 5.2 min (13 faces) on 16 vCPUs, summing to 7.7 min.", "r²SCAN relaxation in a fixed cell, 8 runs (cell with vacuum): from 68 s (32 atoms, 16 k-points, 3 steps) to 7.0 min (48 atoms, 12 k-points, 3 steps) on 16 vCPUs, summing to 31 min.", "r²SCAN single point, 14 runs: from 25 s (32 atoms, 20 k-points, cell with vacuum) to 15 min (48 atoms, 45 k-points, cell with vacuum) on 16 vCPUs, summing to 40 min.", "r²SCAN single point, 7 runs: from 44 s (32 atoms, 6 k-points, cell with vacuum) to 94 s (16 atoms, 100 k-points) on 4 vCPUs (Intel Xeon), summing to 7.9 min.", "r²SCAN single point (96 atoms, 27 k-points, cell with vacuum): 26 min on 32 vCPUs (AMD EPYC).", "r²SCAN single point with band energies, 4 runs (48 atoms, cell with vacuum): from 2.4 min (15 k-points, bands at 14 k-points) to 5.5 min (20 k-points, bands at 16 k-points) on 16 vCPUs (AMD EPYC), summing to 16 min.", "r²SCAN single point with band energies (16 atoms, 54 k-points, bands at 1 k-point): 22 s on 4 vCPUs (Intel Xeon).", "HSE06 single point, 5 runs: from 2.9 min (16 atoms, 54 k-points) to 31 min (32 atoms, 6 k-points, cell with vacuum) on 16 vCPUs, summing to 54 min.", "Together these used 54 vCPU-hours.", "These runs were for 6 cuts of its faces together."]}}